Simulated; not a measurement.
{"formula": "Cr3FeB2", "space_group": "Fmm2", "property": "electron–phonon coupling and superconductivity", "method": {"name": "An attempt at harmonic phonons and their coupling to the electrons by linear response in r²SCAN, without spin–orbit coupling, and then at the isotropic Eliashberg equations, with an assumed μ* of 0.13, the conventional value (arXiv:cond-mat/9604124), which we take at the phonons' root mean square energy", "program": "dft", "known_error": "In our tests on 39 superconductors it gave 0.3 to 5.5 times the measured transition temperature, and typically 1.3 times, on 20 its λ was typically 1.5 times the value inferred from experiment, and a few metals that hardly superconduct, or don't, got transitions of up to 12 K."}, "notes": ["In our test, V and two compounds of Ni got three to five times their measured transitions, and other crystals that are rich in V, Cr or Ni may too.", "The remaining notes are on the crystal's structure and ground state.", "r²SCAN puts the magnetic metals Cr, Fe and Co too low in energy beside many of their compounds, so one that has been made can seem unstable, most of all where that element is among its competing phases.", "r²SCAN can give a metal moments that are too large, or that the real one lacks, and can choose the wrong order."], "caution": "Some of these results are doubtful; see the notes after them.", "structure": {"cell": {"a": 4.229, "b": 7.195, "c": 7.239}, "sites": [["Cr", "4a", 0, 0, 0], ["Cr", "8c", 0, 0.1614, 0.3334], ["Fe", "4a", 0, 0, 0.6661], ["B", "8b", 0.25, 0.25, 0.0838]], "relaxed_in": "r²SCAN", "starting_structure": "a calculated one from the Open Quantum Materials Database"}, "values": {"electron_phonon_coupling_lambda": null, "superconducting_temperature_K": null}, "ground_state": {"method": "r²SCAN", "program": "dft", "energy_above_hull_meV_per_atom": 98, "magnetic_order": "ferrimagnetic"}, "notes_on_the_results": {"notes": ["No value is given. The ground state has moments, which a run in PBEsol didn't keep, and this calculation is of the crystal without them.", "The run's numbers follow all the same. They may be far off.", "The DFT code relaxed the crystal again in r²SCAN, where its volume is 2.3% smaller. Linear response gave its harmonic phonons and their coupling to the electrons, on a mesh that stands for a supercell 12 Å wide. The electrons' smearing of 0.4 eV, with which the phonons were calculated, can hide a weak charge-density wave. For the sums over the Fermi surface, the phonons and their coupling were interpolated onto a much denser mesh.", "Coupling: λ = 0.52, with 1.03 states per eV per atom at r²SCAN's Fermi level. The density of states is averaged over much less than 0.1 eV, and a mean over that range differs from it. The phonons that couple have a logarithmic mean of 33.7 meV and a root mean square of 37.7 meV, so λ⟨ω²⟩ = 735 meV². That product goes inversely as the mass of the atoms that move, so it weighs light atoms most, and compares the strength of scattering only between crystals of like masses. The highest phonon is 84.7 meV.", "Phonons under 33.1 meV give half of λ. By wavevector, the 46% of the zone that couples most strongly gives half. The three lowest of the 18 branches give 23%. By the atoms that move, Cr gives 0.33, Fe gives 0.12 and B gives 0.07.", "Transition: the isotropic Eliashberg equations give 3.1 K with an assumed repulsion of μ* = 0.13 at the phonons' root mean square energy, 5.1 K with 0.10 and 1.7 K with 0.16. McMillan's formula gives 3.4 K, and Allen and Dynes's 3.5 K.", "The anisotropic equations, which let the gap vary over the Fermi surface as it can in a clean crystal, and follow the density of states away from the Fermi level, give 4.0 K. At a quarter of that temperature, the middle 90% of the states at the Fermi level have gaps of 0.43 to 0.78 meV, a spread of 59% of their mean.", "The coupling makes the electrons 1 + λ = 1.52 times as heavy, and with that their heat capacity over the temperature is γ = 22.01 mJ/(mol K²) per formula unit. The bands alone give a plasma energy of E = 3.6 eV and a Fermi speed of v = 0.21 × 10⁶ m/s, in the mean over directions. Without defects, the London penetration depth is then ħc√(1 + λ)/E = 67 nm. Mitrović's fit gives a superconducting gap of Δ = 0.472 meV for the isotropic transition, and so a coherence length of ħv/(πΔ(1 + λ)) = 61.3 nm.", "With an eighth of the points on the mesh for the Fermi surface, λ comes out within 1%, and the transition within 0.1 K. The density of states on the mesh for the Fermi surface is 3% below the converged one, so λ is probably about as much too low. The figure that is given for the states at the Fermi level is the converged one, and not the mesh's. The phonons' own mesh wasn't refined. The phonons were calculated directly at none of the wavevectors that would double the primitive cell, so an instability there could be missed.", "The Fermi level lies on a narrow peak, where the density of states is 25% above its mean over about 0.2 eV either way. The smeared phonons don't feel that peak, and scattering would wash it out, so λ may be too high. Spin fluctuations are left out, and if they are strong here they would lower the transition, or remove it."]}, "run_times": {"this_property": ["r²SCAN single point, 2 runs (6 atoms): 7 s (192 k-points) and 33 s (12×12×12 k-mesh) on 4 vCPUs (Intel Xeon).", "r²SCAN relaxation (6 atoms, 9×9×9 k-mesh, 6 steps): 28 s on 4 vCPUs (Intel Xeon).", "r²SCAN DFPT electron–phonon coupling with its ground state, Boltzmann resistivity and Eliashberg equations (6 atoms, 9×9×9 k-mesh, 3×3×3 q-mesh, 20×20×20 fine k- and q-mesh): 36 min on 60 vCPUs (Intel Xeon).", "Together these used 36 vCPU-hours."]}}